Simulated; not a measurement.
{"formula": "Fe2PdPt4Cu", "space_group": "P4mm", "property": "Bader charges", "method": {"name": "r²SCAN, with Bader's analysis of the density", "program": "our DFT code", "known_error": "In our tests on over 100 crystals, our DFT code's and VASP's mean charges of an element differed by 0.01 e in the median, and by about 0.3 e at most, in perchlorates, where our DFT code's match a calculation with all the electrons."}, "notes": ["Sites are numbered by element in the order of the structure's list, and are given only where an element's atoms differ by 0.05 e or more.", "A Bader charge is not an oxidation state: in a salt it's usually smaller, and in an alloy it also counts how the atoms share the space.", "Our own script averages the atoms' charges, and gives any maximum of the density on a bond between two like atoms of a non-metal or metalloid to those atoms.", "Electrons between the atoms, as in an electride, count as an atom's unless the density has a maximum there.", "The values leave out spin–orbit coupling.", "The remaining notes are on the crystal's structure and ground state.", "r²SCAN puts the magnetic metals Cr, Fe and Co too low in energy beside many of their compounds, so one that has been made can seem unstable, most of all where that element is among its competing phases.", "r²SCAN can give a metal moments that are too large, or that the real one lacks, and can choose the wrong order."], "caution": "The crystal's structure or ground state is in some doubt; see the notes after the results.", "structure": {"cell": {"a": 2.742, "c": 15.006}, "sites": [["Fe", "1a", 0, 0, 0], ["Fe", "1a", 0, 0, 0.2481], ["Pd", "1a", 0, 0, 0.5049], ["Pt", "1b", 0.5, 0.5, 0.124], ["Pt", "1b", 0.5, 0.5, 0.3676], ["Pt", "1b", 0.5, 0.5, 0.6396], ["Pt", "1b", 0.5, 0.5, 0.8798], ["Cu", "1a", 0, 0, 0.7576]], "relaxed_in": "r²SCAN", "starting_structure": "a calculated one, made by putting other elements into a structure from the Materials Project or the Crystallography Open Database and relaxing it with the learned potential PET-OMat"}, "values": {"mean_charges_e": {"Fe": 0.82, "Pd": 0.09, "Pt": -0.53, "Cu": 0.39}, "charges_of_unlike_sites_e": {"Pt1": -0.77, "Pt2": -0.47, "Pt3": -0.29, "Pt4": -0.59}, "mean_basin_volumes_Å3": {"Fe": 9.9, "Pd": 14.3, "Pt": 17.2, "Cu": 10.2}}, "ground_state": {"method": "r²SCAN", "program": "our DFT code", "energy_above_hull_meV_per_atom": 49, "magnetic_order": "ferromagnetic", "kind_of_order_is_decided_in_this_method": false}, "notes_on_the_results": {"notes": ["The remaining notes are on the crystal's structure and ground state.", "The magnetic order is undecided, since the lowest states are too close to rank with confidence."]}, "run_times": {"this_property": ["Our DFT code, r²SCAN single point with Bader charges (8 atoms, 784 k-points, spin-polarised): 3.2 min on 4 vCPUs (AMD EPYC)."]}}